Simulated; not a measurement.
{"formula": "Mg2Sn3O8", "space_group": "P6_3mc", "property": "electronic permittivity and Born charges", "method": {"name": "HSE06 perturbation theory, with the ions held, on the structure from r²SCAN", "program": "dft", "known_error": "In our tests of HSE06 on 19 crystals without moments, the electronic permittivity was typically 2% from the measured one, and at worst 35% too low."}, "notes": ["Those differ slightly, which adds to the error of any difference between the runs, and can by itself fail a check.", "The indices and the reflectance, at normal incidence, hold well below the gap and above the vibrations, and the polarisability is by Clausius and Mossotti's relation. A single permittivity is a mean over directions, and the single index and the reflectance follow from the mean electronic permittivity. The principal indices are listed lowest first, and the birefringence is their spread.", "Tensors have x along a and y in the plane of a and b, and a Born tensor is that of the atom at its site's listed position, with a row for each direction of the field. An element's sites are numbered in the structure's order.", "The structure's stability wasn't tested in HSE06.", "The values leave out spin–orbit coupling.", "The remaining notes are on the crystal's structure and ground state.", "The gap in r²SCAN is typically 20 to 30% too narrow, by our tests."], "caution": "Some of these results are doubtful; see the notes after them.", "structure": {"cell": {"a": 6.245, "c": 9.33}, "sites": [["Mg", "2b", "1/3", "2/3", 0], ["Mg", "2b", "1/3", "2/3", 0.3733], ["Sn", "6c", 0.1644, 0.8356, 0.6597], ["O", "2a", 0, 0, 0.0455], ["O", "2b", "1/3", "2/3", 0.7798], ["O", "6c", 0.1692, 0.8308, 0.2618], ["O", "6c", 0.4817, 0.5183, 0.5326]], "relaxed_in": "r²SCAN", "starting_structure": "a calculated one from the Materials Project"}, "values": {"electronic_permittivity": 3.39, "refractive_index": 1.84, "principal_refractive_indices": [1.722, 1.898, 1.898], "birefringence": 0.176, "reflectance_below_the_gap": 0.088, "electronic_polarisability_Å3_per_formula_unit": 16.7, "electronic_permittivity_tensor": [[3.6, 0, 0], [0, 3.6, 0], [0, 0, 2.97]], "born_charges_e": [{"site": "Mg1", "mean": 2.19, "tensor": [[2.14, 0, 0], [0, 2.14, 0], [0, 0, 2.3]]}, {"site": "Mg2", "mean": 2.21, "tensor": [[2.03, 0, 0], [0, 2.03, 0], [0, 0, 2.58]]}, {"site": "Sn", "mean": 3.75, "tensor": [[4.49, -0.37, -0.29], [-0.37, 4.07, 0.17], [-0.23, 0.14, 2.69]]}, {"site": "O1", "mean": -1.87, "tensor": [[-2.16, 0, 0], [0, -2.16, 0], [0, 0, -1.29]]}, {"site": "O2", "mean": -2.16, "tensor": [[-2.24, 0, 0], [0, -2.24, 0], [0, 0, -1.98]]}, {"site": "O3", "mean": -1.92, "tensor": [[-2.02, -0.16, -0.31], [-0.16, -2.21, 0.18], [-0.32, 0.18, -1.52]]}, {"site": "O4", "mean": -1.96, "tensor": [[-1.99, -0.16, 0.09], [-0.16, -2.18, -0.05], [0.13, -0.07, -1.7]]}]}, "ground_state": {"method": "r²SCAN", "program": "dft", "energy_above_hull_meV_per_atom": 67, "magnetic_order": "none"}, "notes_on_the_results": {"notes": ["The field's k-mesh was a little too coarse. So HSE06's response is corrected by two thirds of the change that r²SCAN shows from that mesh to a converged one, since HSE06's electronic permittivity changed by about that share in our tests. Uncorrected, the mean electronic permittivity is 3.38.", "The remaining notes are on the crystal's structure and ground state.", "Learned potentials relaxed some other structures of this formula and put them higher, and DFT didn't calculate them, so one may still be lower."]}, "run_times": {"this_property": ["HSE06 single point (26 atoms, 18 k-points): 23 s on 16 vCPUs (AMD EPYC).", "HSE06 DFPT permittivity and Born charges with their ground state (26 atoms, 18 k-points): 8.6 min on 16 vCPUs (AMD EPYC).", "r²SCAN DFPT permittivity and Born charges with their ground state (26 atoms, 18 k-points): 58 s on 16 vCPUs (AMD EPYC).", "r²SCAN DFPT permittivity and Born charges with their ground state (26 atoms, 75 k-points, further k-points of its own for the field's response): 24 s on 16 vCPUs (AMD EPYC).", "Together these used 2.8 vCPU-hours."]}}